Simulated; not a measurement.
{"material": "AlN with Gd on 16.7% of the cation sites, as a (0001) film at +1% biaxial strain", "series": ["AlN with 8 X on cation sites, in a cell of 48 formula units, as a film at +1% strain: the element X changes", "AlN with n Gd on cation sites, in a cell of 48 formula units, as a film at +1% strain: the number n changes", "AlN with 8 Gd on cation sites, in a cell of 48 formula units, as a film: the strain changes"], "method": "Plane-wave PAW DFT in our DFT code, with static nuclei, in a neutral periodic cell of 48 formula units, Al40Gd8N48. Structures were searched with the learned potential PET-MAD, which also proposed the steps, and relaxed on r²SCAN+rVV10's forces at the k-point (¼, ¼, ¼). Values in r²SCAN, PBEsol and LDA are each relaxed again in that functional, on its own lattice, and HSE06's are single points on the r²SCAN+rVV10 structures. Energies, gaps and charges are taken on four k-points that include Γ, after a search for lower electronic states, which also tries spin in the main method, and in the others if the gap is narrow. A gap is between the last filled and the first empty level there, a defect's included. The smooth cutoff is centred at 570 eV, or 510 eV in HSE06. The film is a bulk cell with no surfaces, whose plane is held at this strain from the same composition's stress-free wurtzite phase (positive is tensile). Its height is free. The cations are in one fixed quasi-random arrangement. The 4f shell of Gd is held in the core. Coordinations are Hoppe's effective ones, with their weighted bond lengths. The dopants' and vacancies' sites aren't searched again in the reversed state, so it can differ in energy. Uniform reversal is a climbing elastic band on which the columns of atoms along c are held in step. The atoms are otherwise free. A barrier is its top over the starting state. That top wasn't tested for a second unstable direction, so a lower way may lie beside it. The polarisation is half the charge that a reversal moves along c, by Berry phases. Those phases, and the images' and the reversed state's energies, are at (¼, ¼, ¼). The steepest slope is the field along c at which the band's own path would run downhill throughout. Nothing is relaxed in a field, so it only estimates the intrinsic coercive field. Real films switch by nuclei and moving walls, at lower fields. The free path holds no atoms, and its barrier depends on the cell's size. It was searched with PET-MAD, on which its way between the saddles rests. The other methods have only the saddle that is highest in the main one.", "known_errors": ["The checks against measurements give mean differences, for r²SCAN+rVV10 unless another method is named. Our marks were set beforehand. A value's is in brackets, and changes between compositions or stresses have to be within 50% of their size, with 80% going the right way.", "The polarisation, against the remanent one of AlScN, AlBN, AlYN, AlGdN, GaScN and ZnMgO films: 7% off on 15 values (mark 10%); the changes are 37% off; 6 of 6 go the right way. This met our marks.", "The steepest slope of a uniform reversal's energy against its polarisation, in stress-free cells, against alloy films' coercive fields: 4.0 times as large on 9 values (mark 50%). This missed our marks. In clamped AlScN it's 6 times. Films switch by nuclei and moving walls.", "That slope's relative changes, against those of coercive fields: the changes are 39% off; 12 of 14 go the right way. This met our marks.", "Barriers have no measured values. Other dopants weren't checked, nor the effects of vacancies.", "VASP's r²SCAN+rVV10 differs by 1% on 6 barriers (of 228 meV per formula unit on average).", "In undoped crystals, on 24 barriers (of 409 meV per formula unit on average), the differences from the RPA are 3% for r²SCAN+rVV10, 4% for r²SCAN, 8% for PBEsol, 4% for LDA and 2% for HSE06.", "The free path is searched twice, the second time harder, and the lower sound one is kept. ", "Our DFT code warns that the Berry phases' mesh is coarse, but 2×2×4 k-points changed 7 polarisations by 0.2% at most.", "Another quasi-random arrangement of the dopants changed 12 uniform barriers by 4% on average, and 19 meV per formula unit at most."], "starting_state": {"r²SCAN+rVV10": {"a_A": 3.26, "c_A": 5.067, "c_over_a": 1.554, "mean_u": 0.3888, "least_and_most_buckling_of_a_column_A": [0.16, 0.69], "volume_per_cation_site_A3": 23.31, "by_element": {"Al": {"coordination": 3.9, "bond_A": 1.917, "bader_charge_e": 2.49}, "Gd": {"coordination": 4.1, "bond_A": 2.249, "bader_charge_e": 1.88}, "N": {"coordination": 3.6, "bond_A": 1.933, "bader_charge_e": -2.38}}, "mean_stress_in_the_plane_GPa": 3.5}, "gap_eV": {"r²SCAN+rVV10": 3.65, "HSE06": 4.39}}, "uniform_reversal": {"by the layered hexagonal structure": {"motion": "Each buckled layer flattens, and buckles the other way.", "barrier_meV_per_formula_unit": {"r²SCAN+rVV10": 368.8, "r²SCAN": 371.2, "PBEsol": 325.4, "LDA": 334.4, "HSE06": 365.3}, "polarisation_uC_per_cm2": {"r²SCAN+rVV10": 116.4, "r²SCAN": 116.2, "PBEsol": 114.9, "LDA": 116.6}, "steepest_slope_as_a_field_there_and_back_MV_per_cm": {"r²SCAN+rVV10": [31.6, 31.0], "r²SCAN": [31.8, 31.2], "PBEsol": [28.0, 27.5], "LDA": [29.1, 28.6]}, "reversed_state's_energy_meV_per_formula_unit": {"r²SCAN+rVV10": 6.2, "r²SCAN": 5.9, "PBEsol": 5.3, "LDA": 5.7}, "r²SCAN+rVV10": {"anions'_mean_travel_against_the_cations_A": 1.127, "effective_charge_of_an_anion_over_that_travel_e": -3.0, "images": {"charge_switched_uC_per_cm2": [0.0, 6.3, 18.3, 37.4, 61.4, 88.3, 116.5, 144.2, 170.9, 195.1, 214.4, 226.4, 232.7], "energy_meV_per_formula_unit": [0.0, 14.8, 63.5, 148.3, 252.3, 336.7, 368.7, 338.2, 256.8, 154.3, 69.9, 21.2, 6.2], "largest_force_left_eV_per_A": 0.04}}, "top": {"r²SCAN+rVV10": {"a_A": 3.26, "c_A": 4.68, "c_over_a": 1.436, "mean_u": 0.5001, "least_and_most_buckling_of_a_column_A": [-0.02, 0.01], "volume_per_cation_site_A3": 21.53, "by_element": {"Al": {"coordination": 3.5, "bond_A": 1.858, "bader_charge_e": 2.5}, "Gd": {"coordination": 4.4, "bond_A": 2.21, "bader_charge_e": 1.85}, "N": {"coordination": 3.2, "bond_A": 1.87, "bader_charge_e": -2.4}}, "mean_stress_in_the_plane_GPa": -18.7}, "gap_eV": {"r²SCAN+rVV10": 2.32, "HSE06": 3.01}}}}, "lowest_free_path_found": {"search": "PET-MAD relaxed 10 paths, towards 1 reversed state. The one that was kept, by its r²SCAN+rVV10 top, began as the route by the layered hexagonal structure, taken by single columns. It has 19 high summits in PET-MAD, of which r²SCAN+rVV10 refined 3.", "barrier_meV_per_formula_unit": {"r²SCAN+rVV10": 62.2, "r²SCAN": 59.1, "PBEsol": 60.9, "LDA": 63.5, "HSE06": 58.4}, "r²SCAN+rVV10": {"barrier_eV_per_cell": 2.99, "barrier_over_the_lowest_uniform_one": 0.17, "columns_at_the_top": {"under a fifth of the way": 16, "on their way": 1, "over four fifths of the way": 7}}, "top": {"r²SCAN+rVV10": {"a_A": 3.26, "c_A": 5.115, "c_over_a": 1.569, "mean_u": 0.453, "least_and_most_buckling_of_a_column_A": [-0.68, 0.71], "volume_per_cation_site_A3": 23.53, "by_element": {"Al": {"coordination": 3.9, "bond_A": 1.909, "bader_charge_e": 2.49}, "Gd": {"coordination": 4.1, "bond_A": 2.26, "bader_charge_e": 1.89}, "N": {"coordination": 3.5, "bond_A": 1.921, "bader_charge_e": -2.39}}, "mean_stress_in_the_plane_GPa": 1.9}, "gap_eV": {"r²SCAN+rVV10": 3.25, "HSE06": 3.98}}}, "changes": {"from": "AlN with Gd on 16.7% of the cation sites, as a (0001) film at 0% biaxial strain", "the barrier to uniform reversal by the layered hexagonal structure, in meV per formula unit": {"r²SCAN+rVV10": -61.0, "r²SCAN": -58.8, "PBEsol": -61.7, "LDA": -64.8, "HSE06": -59.6, "methods_agree_on_the_sign": "yes"}, "the barrier on the lowest free path found, in meV per formula unit": {"r²SCAN+rVV10": -2.1, "r²SCAN": -1.2, "PBEsol": -2.2, "LDA": -2.8, "HSE06": -1.7, "methods_agree_on_the_sign": "too close to tell"}, "the polarisation that reverses by the layered hexagonal structure, in μC/cm²": {"r²SCAN+rVV10": -4.9, "r²SCAN": -4.9, "PBEsol": -5.3, "LDA": -5.4, "methods_agree_on_the_sign": "yes"}}, "r²SCAN+rVV10_structure_at_the_top_by_the_layered_hexagonal_structure": {"cell_A": [[9.779, 0.0, 0.0], [0.0, 11.292, 0.0], [0.0, 0.0, 9.36]], "fractional_positions": {"Al": "0.9973 0.0039 0.9658; 0.1579 0.2434 0.9677; 0.9969 0.1622 0.2209; 0.1669 0.4077 0.1929; 0.9932 0.0009 0.4803; 0.1526 0.2485 0.4746; 0.9933 0.1663 0.7246; 0.1582 0.4026 0.7443; 0.0051 0.5023 0.9487; 0.1557 0.7593 0.9688; 0.0066 0.6768 0.2106; 0.1612 0.9300 0.1970; 0.9974 0.5045 0.5012; 0.1536 0.7552 0.4727; 0.9945 0.6700 0.7360; 0.1565 0.9259 0.7451; 0.3300 0.0031 0.9700; 0.5031 0.2476 0.9874; 0.3262 0.1743 0.2017; 0.5078 0.3994 0.2132; 0.5052 0.2445 0.4545; 0.3277 0.1634 0.7416; 0.3351 0.4882 0.9702; 0.4962 0.7502 0.9594; 0.4952 0.9307 0.2247; 0.5027 0.7549 0.4866; 0.5023 0.9238 0.7203; 0.8336 0.2557 0.9641; 0.6718 0.1602 0.2415; 0.6729 0.9963 0.4759; 0.8354 0.2507 0.4836; 0.6706 0.1592 0.7031; 0.8401 0.4188 0.7242; 0.6727 0.5014 0.9669; 0.8375 0.7475 0.9627; 0.8431 0.9196 0.2400; 0.6758 0.5023 0.4772; 0.8392 0.7496 0.4875; 0.6751 0.6737 0.7244; 0.8385 0.9155 0.7091", "Gd": "0.3237 0.0090 0.4734; 0.5158 0.3990 0.7238; 0.3193 0.6599 0.2175; 0.3247 0.4795 0.4631; 0.3238 0.6687 0.7227; 0.6726 0.9998 0.9729; 0.8559 0.4189 0.2264; 0.6661 0.6762 0.2231", "N": "0.9992 0.0054 0.2210; 0.1542 0.2459 0.2005; 0.9973 0.1621 0.4838; 0.1289 0.4012 0.4746; 0.9941 0.0049 0.7251; 0.1608 0.2399 0.7418; 0.9890 0.1667 0.9621; 0.1632 0.4104 0.9635; 0.0457 0.5240 0.2191; 0.1481 0.7733 0.1898; 0.0021 0.6645 0.4881; 0.1396 0.9097 0.4724; 0.0052 0.5011 0.7310; 0.1396 0.7683 0.7518; 0.9954 0.6632 0.9587; 0.1637 0.9301 0.9703; 0.3289 0.0101 0.2119; 0.5038 0.2353 0.2203; 0.3269 0.2042 0.4643; 0.5334 0.4029 0.4618; 0.3260 0.9995 0.7318; 0.4995 0.2110 0.7197; 0.3331 0.1701 0.9784; 0.5049 0.4118 0.9738; 0.3385 0.4601 0.2065; 0.4864 0.7768 0.2233; 0.3258 0.6863 0.4743; 0.5160 0.9144 0.4847; 0.3173 0.4770 0.7272; 0.5194 0.7613 0.7227; 0.3318 0.6588 0.9701; 0.4777 0.9096 0.9606; 0.6700 0.9962 0.2346; 0.8348 0.2313 0.2385; 0.6698 0.1616 0.4715; 0.8362 0.4208 0.4874; 0.6758 0.9977 0.7143; 0.8290 0.2531 0.7087; 0.6711 0.1892 0.9730; 0.8434 0.4179 0.9632; 0.6559 0.4883 0.2032; 0.8578 0.7615 0.2402; 0.6669 0.6656 0.4832; 0.8348 0.9159 0.4772; 0.6937 0.5152 0.7406; 0.8358 0.7537 0.7099; 0.6680 0.6730 0.9640; 0.8592 0.9021 0.9719"}}, "run_times": ["one route's r²SCAN+rVV10 relaxations and elastic bands in our DFT code, with starts and steps from PET-MAD (96 atoms): 3,375 s on 8 vCPUs (Intel Xeon).", "a search for paths with PET-MAD, and its r²SCAN+rVV10 saddles in our DFT code, 2 runs (96 atoms): 2,138 to 4,867 s each on 16 vCPUs (AMD EPYC).", "r²SCAN+rVV10 single points in our DFT code, with a search for lower electronic states and Bader charges (96 atoms): 781 s on 8 vCPUs (Intel Xeon).", "the phases, bands and saddle relaxed again in r²SCAN, in our DFT code, with steps from PET-MAD (96 atoms): 760 s on 8 vCPUs (Intel Xeon).", "r²SCAN single points in our DFT code, with a search for lower electronic states (96 atoms): 156 s on 8 vCPUs (AMD EPYC).", "the phases, bands and saddle relaxed again in PBEsol, in our DFT code, with steps from PET-MAD (96 atoms): 369 s on 8 vCPUs (AMD EPYC).", "PBEsol single points in our DFT code, with a search for lower electronic states (96 atoms): 150 s on 8 vCPUs (Intel Xeon).", "the phases, bands and saddle relaxed again in LDA, in our DFT code, with steps from PET-MAD (96 atoms): 627 s on 8 vCPUs (Intel Xeon).", "LDA single points in our DFT code, with a search for lower electronic states (96 atoms): 174 s on 8 vCPUs (Intel Xeon).", "HSE06 single points in our DFT code, with a search for lower electronic states (96 atoms): 24 s on one H100.", "r²SCAN+rVV10 single points in our DFT code, with a search for lower electronic states and Berry phases (96 atoms): 992 s on 8 vCPUs (Intel Xeon).", "r²SCAN single points in our DFT code, with a search for lower electronic states and Berry phases (96 atoms): 453 s on 8 vCPUs (Intel Xeon).", "PBEsol single points in our DFT code, with a search for lower electronic states and Berry phases (96 atoms): 386 s on 8 vCPUs (Intel Xeon).", "LDA single points in our DFT code, with a search for lower electronic states and Berry phases (96 atoms): 525 s on 8 vCPUs (Intel Xeon)."]}